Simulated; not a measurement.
{"formula": "TiTaPt2", "space_group": "Cmmm", "property": "orbital make-up of the electronic states", "method": {"name": "r²SCAN, with Löwdin's projections of the states", "program": "our DFT code", "known_error": "In our tests on 61 crystals, our DFT code and VASP agreed within 0.05 eV on a centre and 1 point on a share nine times in ten, but another choice of orbitals often changes a share by 10 to 60% of itself, and typically moves a centre by 0.1 eV, or by 0.3 for an early metal's d and 0.7 for a metal's p."}, "notes": ["Our DFT code projects the states on free atoms' orbitals, made orthogonal by Löwdin's method, and our own script averages over energy, so counts and shares are approximate.", "A shell's centre is the mean energy of the middle 80% of its filled states, over all its element's atoms, and its marks are the means around their 10% and 90% points. Its count includes its share of the bonds, so a formally empty shell has one too.", "Energies are from the Fermi level, and states are counted down to −12 eV, or −17 for Ti 3d and Ta 5d. A shell may have gaps between its marks, so its centre is a mean and needn't be a level. Weight in a distant band can pull a mark far out, and the centre too.", "Densities of states are of both spins, and are converged to about 5%, except beside narrow peaks and in dips. Those at the Fermi level are averaged over about 0.1 eV, so beside a steep edge they take in its tail.", "The rest of the states lies in shells that aren't named, such as most elements' outer s, or in no orbital, as between the atoms. Most metals' empty p shells aren't projected on, so their neighbours' counts and shares take in part of that weight.", "These states are calculated without spin–orbit coupling, which would split Pt 5d and Ta 5d.", "The remaining notes are on the crystal's structure and ground state.", "r²SCAN can give a metal moments that are too large, or that the real one lacks, and can choose the wrong order."], "values": {"filled_shells": {"Ti 3d": {"electrons_per_atom": 2.9, "centre_eV": -2.08, "lower_mark_eV": -5.6, "upper_mark_eV": -0.4}, "Ta 5d": {"electrons_per_atom": 4.0, "centre_eV": -2.83, "lower_mark_eV": -6.1, "upper_mark_eV": -0.5}, "Pt 5d": {"electrons_per_atom": 8.8, "centre_eV": -4.33, "lower_mark_eV": -6.1, "upper_mark_eV": -2.3}}, "states_at_the_fermi_level_per_eV_per_atom": 0.5, "mean_states_per_eV_per_atom_in_ranges_from_the_fermi_level": {"−1.5 to 0 eV": 0.74, "−0.3 to 0 eV": 0.51, "0 to 0.3 eV": 0.57, "0 to 1.5 eV": 0.84}, "shares_at_the_fermi_level_percent": {"Ta 5d": 35, "Ti 3d": 32, "Pt 5d": 24, "the rest": 10}, "states_at_the_fermi_level_per_eV_per_atom_of_its_element": {"Ti 3d": 0.63, "Ta 5d": 0.69, "Pt 5d": 0.24}}, "structure": {"cell": {"a": 5.607, "b": 8.02, "c": 2.804}, "sites": [["Ti", "2a", 0, 0, 0], ["Ta", "2b", 0.5, 0, 0], ["Pt", "4f", 0.25, 0.25, 0.5]], "relaxed_in": "r²SCAN", "starting_structure": "a calculated one from the Alexandria database"}, "ground_state": {"method": "r²SCAN", "program": "our DFT code", "energy_above_hull_meV_per_atom": 19, "magnetic_order": "antiferromagnetic"}, "notes_on_the_results": {"notes": ["Within 1.5 eV of the Fermi level the density of states, per eV and atom and averaged over about 0.1 eV, is highest (1.11) at +1.40 eV. Within 1.5 eV of the Fermi level it is lowest (0.48) at −0.05 eV."]}, "run_times": {"this_property": ["Our DFT code, r²SCAN single point with density of states, 2 runs (8 atoms, 416 k-points, 2,254-point k-mesh for the density of states, spin-polarised): 46 to 54 s each on 16 vCPUs (AMD EPYC)."]}}